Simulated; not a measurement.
{"formula": "ScHf4N4", "space_group": "I4/m", "property": "relaxed structure and formation energy", "method": {"name": "r²SCAN", "program": "dft", "known_error": "On compounds other than oxides and halides in our tests, it missed measured formation enthalpies by 0.06 eV per atom and volumes by 1.6% on average. Its competing phases and elements may have used one too. Put on one zero, their energies agreed within 0.13 meV per atom in nine of ten, but about one magnetic run in fifty ended in another state."}, "notes": ["A learned potential took the relaxation's first steps, and DFT finished it. No distortion of lower symmetry was looked for, except any that an order of spins or orbitals brings, so the crystal may be unstable against one.", "The values with spin–orbit coupling rest on a further run, with no atom moved. All the others leave it out.", "The hull is built from a list of measured and predicted phases of these elements, in the same method. Most of those were relaxed by a learned potential and then loosely by DFT, which in a few left the potential's cell as it was.", "In our tests the cohesive energies of 22 transition metals missed by 0.4 eV per atom on average, and a compound carries its elements' errors in proportion.", "The states at the Fermi level are averaged over about 0.1 eV.", "The formation energy is relative to hcp Sc (ferromagnetic in r²SCAN, unlike the real metal; the moments lower it by about 40 meV per atom), hcp Hf and N₂ molecules.", "Our list of phases has no other structure of this formula, so none was compared."], "values": {"formation_energy_eV_per_atom": -1.755, "energy_above_hull_meV_per_atom": 77, "cohesive_energy_eV_per_atom": 7.16, "band_gap_eV": 0.0, "states_at_fermi_level_per_eV_per_atom": 0.32, "unenhanced_sommerfeld_coefficient_mJ_per_K2_per_mol_of_atoms": 0.75, "density_g_per_cm3": 11.66, "volume_Å3_per_atom": 12.9, "magnetic_order": "none", "formation_energy_with_spin_orbit_eV_per_atom": -1.752, "band_gap_with_spin_orbit_eV": 0.0, "states_at_fermi_level_with_spin_orbit_per_eV_per_atom": 0.31, "dimensions_of_bonding": 3, "is_polar": false, "nearest_neighbours_Å": {"Hf–N": 2.17, "Sc–N": 2.29}, "neighbours": {"Sc": "4 N at 2.29 Å and 12 Hf (4 at 3.11 and 8 at 3.26 Å)", "Hf": "5 N at 2.17 to 2.30 Å, 3 Sc (1 at 3.11 and 2 at 3.26 Å) and 9 Hf at 3.14 to 3.35 Å", "N": "5 Hf at 2.17 to 2.30 Å and 1 Sc at 2.29 Å"}, "lowest_mixture_of_other_formulas": [{"formula": "Hf3N2", "space_group": "R-3m", "share_of_atoms": 0.556, "formation_energy_eV_per_atom": -1.608, "structure_is_from": "the Materials Project"}, {"formula": "ScHfN2", "space_group": "R-3m", "share_of_atoms": 0.444, "formation_energy_eV_per_atom": -2.111, "structure_is_from": "Alexandria"}], "energy_above_that_mixture_meV_per_atom": 77}, "structure": {"cell": {"a": 7.184, "c": 4.498}, "sites": [["Sc", "2a", 0, 0, 0], ["Hf", "8h", 0.1897, 0.3897, 0], ["N", "8h", 0.0994, 0.6976, 0]], "relaxed_in": "r²SCAN", "before_relaxation": {"source": "a calculated one from the Alexandria database", "space_group": "I4/m", "cell": {"a": 7.205, "c": 4.516}, "sites": [["Sc", "2a", 0, 0, 0], ["Hf", "8h", 0.1894, 0.3893, 0], ["N", "8h", 0.0996, 0.6974, 0]]}}, "notes_on_the_results": {"notes": ["No lower state came from starting with parallel spins."]}, "run_times": {"relaxation_and_ground_state": ["The learned potential PET-MAD, first guess at the structure, which DFT may not use (9 atoms): 11 s on 4 vCPUs (AMD EPYC).", "r²SCAN single point, 5 runs (9 atoms): from 6 s (96 k-points, spin-polarised) to 30 s (320 k-points, spin-polarised, light settings) on 4 vCPUs, summing to 65 s.", "r²SCAN relaxation (9 atoms, 320 k-points, 6 steps): 37 s on 4 vCPUs (Intel Xeon Platinum 8259CL).", "r²SCAN single point with band energies (9 atoms, 384 k-points, bands at 282 k-points): 27 s on 4 vCPUs (Intel Xeon 6975P-C).", "r²SCAN single point with density of states (9 atoms, 192 k-points, 1,536-point k-mesh for the density of states): 52 s on 4 vCPUs (AMD EPYC 7R43).", "r²SCAN+SOC single point with density of states (9 atoms, 192 k-points, 1,536-point k-mesh for the density of states): 58 s on 4 vCPUs (AMD EPYC 9R45).", "Together these used 17 vCPU-minutes."]}}